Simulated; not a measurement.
{"formula": "CoSb2O6", "space_group": "P4_2/mnm", "property": "sound speeds, the Debye temperature, and rough estimates of the thermal conductivity", "method": {"name": "Christoffel's equation for sound, starting from the crystal as relaxed in AM05", "program": "VASP 6.6.1", "in_general": "The elastic constants, from strained cells in the ground state's own method, give the speeds and the Debye temperature. Cahill's model gives the conductivity of a glass, and Slack's formula a rough one for the crystal, with no scattering calculated and the anharmonicity guessed from Poisson's ratio. In our test on 51 measured crystals, with r²SCAN's elastic constants, Slack's was typically off by a factor of 2.6, either way. The ground state's own program gives the stresses. Our own scripts fit the elastic constants to them, and apply the published formulas.", "caveats": ["The ground state's runs didn't search the filling of the open d or f shell, so a state of lower energy, perhaps with a gap, may have been missed."]}, "values": {"longitudinal_sound_speed_of_a_polycrystal_in_km/s": null, "shear_sound_speed_of_a_polycrystal_in_km/s": null, "Debye_mean_of_the_sound_speeds_in_km/s": null, "highest_sound_speed_in_any_direction_in_km/s": null, "lowest_sound_speed_in_any_direction_in_km/s": null, "acoustic_impedance_of_a_polycrystal_in_MRayl": null, "Debye_temperature_from_the_elastic_constants_in_K": null, "least_lattice_thermal_conductivity_at_300_K_by_Cahill's_model_in_W/(m_K)": null, "lattice_thermal_conductivity_at_300_K_by_Slack's_formula_in_W/(m_K)": null}, "structure": {"cell": {"a": 4.674, "c": 9.377}, "sites": [["Co", "2a", 0, 0, 0], ["Sb", "4e", 0, 0, 0.3325], ["O", "4f", 0.3052, 0.3052, 0], ["O", "8j", 0.3049, 0.3049, 0.3315]], "relaxed_in": "AM05", "starting_structure": "a measured one from the Crystallography Open Database"}, "notes_on_the_results": {"notes": ["Sound, from the elastic constants by VASP's AM05: not settled, since a strained cell's calculation failed."]}, "run_times": {"this_calculation": ["The learned potential PET-OMat, finite-difference Hessian to precondition DFT's relaxation, 6 runs (36 atoms): 20 to 22 s each on 4 vCPUs (AMD EPYC), summing to 2.1 min.", "VASP, AM05 relaxation in a fixed cell for the elastic constants, unfinished (36 atoms, 432 k-points, spin-polarised): 5.0 h on 32 vCPUs (AMD EPYC).", "Together these used 160 vCPU-hours."]}}